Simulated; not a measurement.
{"formula": "Sc4Sb3P", "space_group": "Cmmm", "property": "relaxed structure and formation energy", "method": {"name": "r²SCAN", "program": "dft", "known_error": "On compounds other than oxides and halides in our tests, it missed measured formation enthalpies by 0.06 eV per atom and volumes by 1.6% on average. Its competing phases and elements may have used any of our builds. Put on one zero, their energies agreed within 0.13 meV per atom in nine of ten, but about one magnetic run in fifty ended in another state."}, "notes": ["A learned potential took the relaxation's first steps, and DFT finished it. No distortion of lower symmetry was looked for, except any that an order of spins or orbitals brings, so the crystal may be unstable against one.", "The values with spin–orbit coupling rest on a further run, with no atom moved. All the others leave it out.", "The hull is built from a list of measured and predicted phases of these elements, in the same method. Most of those were relaxed by a learned potential and then loosely by DFT, which in a few left the potential's cell as it was.", "In our tests the cohesive energies of 22 transition metals missed by 0.4 eV per atom on average, and a compound carries its elements' errors in proportion.", "The states at the Fermi level are averaged over about 0.1 eV.", "A label such as Sc1 counts that element's sites, in the structure's order.", "The formation energy is relative to hcp Sc (ferromagnetic in r²SCAN, unlike the real metal; the moments lower that metal by about 40 meV per Sc atom), rhombohedral Sb and black P (measured enthalpies usually start from red P or else from white P, which lies higher).", "Our list of phases has no other structure of this formula, so none was compared."], "values": {"formation_energy_eV_per_atom": -1.216, "energy_above_hull_meV_per_atom": 48, "cohesive_energy_eV_per_atom": 4.61, "band_gap_eV": 0.0, "states_at_fermi_level_per_eV_per_atom": 0.15, "unenhanced_sommerfeld_coefficient_mJ_per_K2_per_mol_of_atoms": 0.36, "density_g_per_cm3": 5.04, "volume_Å3_per_atom": 23.71, "magnetic_order": "none", "formation_energy_with_spin_orbit_eV_per_atom": -1.217, "band_gap_with_spin_orbit_eV": 0.0, "states_at_fermi_level_with_spin_orbit_per_eV_per_atom": 0.15, "dimensions_of_bonding": 3, "is_polar": false, "nearest_neighbours_Å": {"Sc–P": 2.75, "Sc–Sb": 2.88}, "neighbours": {"Sc1": "2 P at 2.76 Å and 4 Sb (2 at 2.88 and 2 at 2.99 Å)", "Sc2": "1 P at 2.75 Å and 5 Sb (4 at 2.88 and 1 at 3.00 Å)", "Sb1": "6 Sc (4 at 2.99 and 2 at 3.00 Å) [octahedron, angles 85 to 95°]", "Sb2": "6 Sc at 2.88 Å [octahedron, angles 85 to 95°]", "P": "6 Sc (2 at 2.75 and 4 at 2.76 Å) [PSc₆ octahedron, angles 86 to 94°]"}, "shortest_distances_of_other_pairs_Å": {"Sc–Sc": 3.77}, "lowest_mixture_of_other_formulas": [{"formula": "ScSb", "space_group": "Fm-3m", "share_of_atoms": 0.75, "formation_energy_eV_per_atom": -1.121, "structure_is_from": "the Materials Project"}, {"formula": "ScP", "space_group": "Fm-3m", "share_of_atoms": 0.25, "formation_energy_eV_per_atom": -1.693, "structure_is_from": "the Materials Project"}], "energy_above_that_mixture_meV_per_atom": 48}, "structure": {"cell": {"a": 8.174, "b": 11.495, "c": 4.038}, "sites": [["Sc", "4g", 0.2307, 0, 0], ["Sc", "4j", 0, 0.2391, 0.5], ["Sb", "2c", 0.5, 0, 0.5], ["Sb", "4e", 0.25, 0.25, 0], ["P", "2d", 0, 0, 0.5]], "relaxed_in": "r²SCAN", "before_relaxation": {"source": "a calculated one from the Alexandria database", "space_group": "Cmmm", "cell": {"a": 8.198, "b": 11.499, "c": 4.026}, "sites": [["Sc", "4g", 0.2288, 0, 0], ["Sc", "4j", 0, 0.238, 0.5], ["Sb", "2c", 0.5, 0, 0.5], ["Sb", "4e", 0.25, 0.25, 0], ["P", "2d", 0, 0, 0.5]]}}, "notes_on_the_results": {"notes": ["No lower state came from starting with parallel spins.", "Its electrons could fill whole bands, but these overlap the next by at least 1.38 eV."]}, "run_times": {"relaxation_and_ground_state": ["The learned potential PET-MAD, first guess at the structure, which DFT may not use (8 atoms): 15 s on 4 vCPUs (AMD EPYC).", "r²SCAN single point, 5 runs (8 atoms): from 9 s (54 k-points, spin-polarised) to 21 s (432 k-points) on 4 vCPUs, summing to 70 s.", "r²SCAN relaxation (8 atoms, 224 k-points, 4 steps): 10 s on 16 vCPUs (AMD EPYC).", "r²SCAN single point with band energies (8 atoms, 240 k-points, bands at 185 k-points): 12 s on 16 vCPUs (AMD EPYC).", "r²SCAN single point with density of states (8 atoms, 96 k-points, 768-point k-mesh for the density of states): 17 s on 4 vCPUs (AMD EPYC).", "r²SCAN+SOC single point with density of states (8 atoms, 96 k-points, 768-point k-mesh for the density of states): 19 s on 16 vCPUs (AMD EPYC).", "Together these used 18 vCPU-minutes."]}}